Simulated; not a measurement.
{"title": "Diffusion of Ag through TiB₂, by Ti vacancies", "series": ["Ag in conducting borides, oxides and phosphides, on a metal's site", "Guests in TiB₂, on the Ti site"], "method": "Plane-wave PAW DFT in our DFT code, in a neutral periodic cell of the ideal crystal, of fixed size, at 0 K, with no zero-point energy or spin–orbit coupling. The learned potential PET-OMat-S 1.0 proposed starting structures, and gives none of the values. r²SCAN relaxed them with quicker settings: a 2×2×2 k-mesh, a smearing of 0.2 eV, coarser grids, larger cores for a host's late metals, and plane waves that fade out around 390 eV. r²SCAN's energies are single points at those structures, on a 6×6×5 mesh (interpolated from a coarser one) with that cutoff at 450 eV and a search for lower electronic and magnetic states, and are extrapolated from a smearing of 0.1 eV to none. PBEsol, RPBE and optB86b-vdW gave single points on the coarse mesh, with spin only where r²SCAN has moments and with those structures stretched to each one's own lattice, and take r²SCAN's correction for the mesh. HSE06 did likewise at r²SCAN's lattice, for r²SCAN's lowest form and highest saddle alone, though a hybrid on so coarse a mesh is unreliable in a conductor.", "search": "The potential found 8 forms and tried 44 paths between them. r²SCAN then made 9 relaxations, screened the saddles that could matter by single points, and made 3 climbing-image elastic bands, from bent starts. No saddle's vibrations were calculated. The search allows one vacancy, within 5.5 Å of the guest, and at most one host atom on a wrong site, so it leaves out clusters of vacancies. This is diffusion through the perfect lattice, while in a real film grain boundaries are often much faster.", "definitions": "The migration barrier is the highest saddle of the lowest path found on which the guest can travel without end, over the defect's lowest form. The pair has to travel as a whole, so the vacancy must also get round the guest, or leave it and come back. A binding energy is positive where the two attract. The activation energies are the highest saddle over the lone guest on its site, with and without the cost of making the vacancy, and hold at low temperature while few guests are paired. But where a vacancy costs less than the binding energy, most guests on these sites are paired in equilibrium, so the one with equilibrium vacancies counts from the pair, and equals the migration barrier. Clusters aren't allowed for. A guest that prefers another sort of site has to pay that difference too. A removed host atom goes to a reservoir at either of two limits. Each is where the host meets that pure element (hexagonal close-packed Ti; α-rhombohedral B) or, if that comes first, where the other element's vacancies cost nothing. Each method has its own limits, which are named as in r²SCAN. These are outer bounds, which ignore antisites, the host's other compounds and any that the guest would form. A relaxation volume is by how much the defect would swell the crystal at a fixed shape (which the bulk modulus also assumes), and directions are on the conventional cell's three axes.", "known_errors": "Against measurements, the main method's activation energies with equilibrium vacancies, taken at a pure element's chemical potential or midway between the two and not at these records' narrower limits, were 51% off on average (2.25 eV, and at worst 101% too high, for Mo in MoSi₂) for 10 cases in TiC, ZrC, NbC, NiAl, MoSi₂, TiSi₂, CoSi₂ and TiN, and 9 were too high. That misses our mark for the values. The other functionals erred alike. The cell's size and the search's limits explain a part. The rest, which wasn't tested, is probably that real samples are off stoichiometry, and diffuse by clusters of defects or along boundaries. So diffusion in a real film may be many decades faster. The barrier wasn't checked apart from the other terms. In tests, a final mesh 1.6 times as dense moved 9 barriers by 0.01 eV on average (0.4% of their size, and 0.03 eV at most), and 21 vacancies' formation energies by 0.03 eV on average (1.4% of their size, and 0.13 eV at most). Cells of twice the size moved 14 barriers by 0.09 eV on average (3.0% of their size, and 0.39 eV at most), and 12 vacancies' formation energies by 0.07 eV on average (2.3% of their size, and 0.29 eV at most). VASP in our DFT code's place moved 7 barriers by 0.01 eV on average (0.3% of their size, and 0.02 eV at most), and 4 vacancies' formation energies by 0.01 eV on average (0.3% of their size, and 0.02 eV at most). The search can miss a lower path or form. Of 53 routes that a test searched again, twice as hard and with other potentials, 4 ended with a saddle or a resting form over 0.1 eV lower, and 2 with one that much higher, by up to 23% of the barrier. Binding energies are less sure in proportion. The denser mesh moved 7 of them by 0.03 eV on average (9% of their size, and 0.06 eV at most), and the larger cells moved 10 by 0.04 eV (10%, and 0.14 eV at most).", "doubts": ["Some of these results are doubtful; see the notes after them."], "host": {"name": "TiB₂", "structure": "AlB₂ type", "space_group": "P6/mmm (191)", "r²SCAN lattice constants, Å": [3.025, 3.025, 3.222], "r²SCAN bulk modulus, GPa": 263, "supercell": "192 sites, at least 12.1 Å from their images", "formation energy, eV per atom": {"r²SCAN": -1.12, "PBEsol": -1.13, "RPBE": -1.04, "optB86b-vdW": -1.1}, "r²SCAN mean Bader charges, e": {"Ti": 1.54, "B": -0.77}, "r²SCAN chemical potentials, in eV from the pure elements'": {"Ti-rich": {"Ti": 0.0, "B": -1.68}, "B-rich": {"Ti": -3.36, "B": 0.0}}}, "values": {"migration barrier, eV": {"r²SCAN": 5.19, "PBEsol": 5.34, "RPBE": 4.98, "optB86b-vdW": 5.15, "HSE06": 5.3}, "vacancy's formation energy, eV": {"against pure Ti": {"r²SCAN": 5.19, "PBEsol": 5.6, "RPBE": 4.92, "optB86b-vdW": 5.27}, "Ti-rich": {"r²SCAN": 5.19, "PBEsol": 5.6, "RPBE": 4.92, "optB86b-vdW": 5.27}, "B-rich": {"r²SCAN": 1.82, "PBEsol": 2.21, "RPBE": 1.81, "optB86b-vdW": 1.98}}, "activation energy with equilibrium vacancies, eV": {"Ti-rich": {"r²SCAN": 10.26, "PBEsol": 10.78, "RPBE": 9.75, "optB86b-vdW": 10.28}, "B-rich": {"r²SCAN": 6.9, "PBEsol": 7.39, "RPBE": 6.65, "optB86b-vdW": 6.99}}, "binding energy of the lowest pair, eV": {"r²SCAN": 0.12, "PBEsol": 0.16, "RPBE": 0.15, "optB86b-vdW": 0.15}, "activation energy at a fixed concentration of vacancies, eV": {"r²SCAN": 5.07, "PBEsol": 5.18, "RPBE": 4.83, "optB86b-vdW": 5.01}, "r²SCAN binding energy of a pair 5.24 Å apart, partly with the quicker settings, eV": -0.26, "the path's highest hop that moves the guest": {"in which": "the guest moves 2.57 Å", "its top over the lowest pair, eV": {"r²SCAN": 1.08, "PBEsol": 1.27, "RPBE": 1.1, "optB86b-vdW": 1.17}}, "directions": "That barrier is for travel within the (0 0 1) plane or any equivalent. A vacancy that goes further than 5.5 Å from the guest wasn't tried, and might open more directions at that barrier.", "migration barrier in all three dimensions (an upper bound), eV": {"r²SCAN": 8.83, "PBEsol": 8.9, "RPBE": 8.38, "optB86b-vdW": 8.69}, "agreement": "r²SCAN, PBEsol, RPBE and optB86b-vdW put the migration barrier from 4.98 to 5.34 eV, a spread of 7% of r²SCAN's value."}, "rates": {"about": "Each is log₁₀ of a rate in s⁻¹, as ν exp(−E/kT) with that functional's energy. ν is 7.6 THz, the frequency in a sine-shaped well of the limiting hop's r²SCAN height, length and mass. That leaves out the entropy and the number of equivalent hops, which can add two or more decades, and an error of 0.1 eV is 0.75 decades at 400 °C.", "one pair's passages over the highest saddle": {"100 °C": {"r²SCAN": -57.2, "PBEsol": -59.3, "RPBE": -54.4, "optB86b-vdW": -56.7}, "400 °C": {"r²SCAN": -26.0, "PBEsol": -27.1, "RPBE": -24.4, "optB86b-vdW": -25.7}, "800 °C": {"r²SCAN": -11.5, "PBEsol": -12.2, "RPBE": -10.5, "optB86b-vdW": -11.3}}}, "the lowest form, in r²SCAN": {"form": "The guest is on a site of Ti, 0.23 Å from its centre. Empty site: Ti (2.8 Å from the guest).", "guest's nearest atoms' distances, Å": {"B": [2.33, 2.33, 2.33, 2.33, 2.44, 2.44, 2.44, 2.44, 2.57, 2.57, 2.57, 2.57], "Ti": [2.92, 2.92]}, "guest's Bader charge, e": 0.3, "guest's Bader volume, Å³": 13.3, "guest's moment, μB": 0.0, "relaxation volume, Å³": 3.5, "atoms around the guest (x y z from it, Å)": "B 1.31 0.88 1.71; B 1.31 0.88 -1.71; B 1.31 -0.88 1.71; B 1.31 -0.88 -1.71; B -0.22 -1.76 1.68; B -0.22 -1.76 -1.68; B -0.22 1.76 1.68; B -0.22 1.76 -1.68; B -1.75 -0.88 -1.67; B -1.75 -0.88 1.67; B -1.75 0.88 -1.67; B -1.75 0.88 1.67; Ti 1.30 -2.62 0.00; Ti 1.30 2.62 0.00; Ti -1.73 2.60 0.00; Ti -1.73 -2.61 0.00; Ti -3.23 0.00 0.00; Ti -0.23 0.00 3.26; Ti -0.23 0.00 -3.26"}, "the highest saddle, in r²SCAN": {"on a hop in which": "an atom of Ti moves 3.01 Å", "that atom's nearest atoms' distances, Å": {"B": [2.05, 2.05, 2.17, 2.17, 2.63, 2.63, 2.63, 2.63], "Ag": [2.61]}, "guest's nearest atoms' distances, Å": {"B": [2.28, 2.28, 2.35, 2.35, 2.35, 2.35, 2.55, 2.55, 2.55, 2.55, 2.86, 2.86], "Ti": [2.61, 2.79, 2.79]}, "guest's Bader charge, e": 0.11, "guest's Bader volume, Å³": 13.0, "guest's moment, μB": 0.0, "relaxation volume, Å³": 9.3, "atoms around the guest (x y z from it, Å)": "B -1.28 0.74 1.73; B -1.28 0.74 -1.73; B -1.25 -1.04 1.70; B 0.27 1.60 1.70; B -1.25 -1.04 -1.70; B 0.27 1.60 -1.70; B 0.31 -1.90 1.67; B 0.31 -1.90 -1.67; B 1.80 0.68 1.67; B 1.80 0.68 -1.67; Ti 2.26 -1.30 0.00; Ti -2.78 -0.15 0.00; Ti -1.26 2.48 0.00; B 1.79 -1.03 -1.97; B 1.79 -1.03 1.98; Ti -1.20 -2.75 0.00; Ti 1.79 2.42 0.00; Ti 0.25 -0.14 -3.31; Ti 0.25 -0.14 3.31"}, "path": {"about": "Energies here are r²SCAN's with the quicker settings, over form A, which is the lowest with the final ones. These hops can be repeated without end, and each round advances the guest by 1.51 Å along [1 1 0] on average.", "forms": {"A": {"energy, eV": 0.0, "form": "The guest is on a site of Ti, 0.23 Å from its centre. Empty site: Ti (2.8 Å from the guest)."}}, "hops": [{"from": "A", "to": "A", "in which": "an atom of Ti moves 3.01 Å", "top, eV": 5.18}, {"from": "A", "to": "A", "in which": "the guest moves 2.57 Å", "top, eV": 1.06}]}, "notes_on_the_results": {"doubts": ["In r²SCAN the guest and a vacancy on the Ti sites still repel by 0.26 eV when 5.24 Å apart. If that comes from the cell's size, that site's solution, binding and activation energies are off by up to as much."]}, "run_times": ["r²SCAN relaxation of the perfect supercell, in our DFT code (192 atoms): 76 s on 16 vCPUs (AMD EPYC).", "r²SCAN single points at the full cutoff, on the fine mesh with a search for lower electronic states, and on the coarse mesh, in our DFT code, 7 runs (191 to 192 atoms): 681 to 1,396 s each on 16 vCPUs (AMD EPYC, Intel Xeon).", "single points in PBEsol, RPBE, optB86b-vdW, in our DFT code, 4 runs (191 to 192 atoms): 126 to 1,138 s each on 8 vCPUs (AMD EPYC, Intel Xeon).", "relaxations of a reference crystal or molecule in each functional, in our DFT code, 8 runs (1 to 36 atoms): 7 to 37 s each on 8 vCPUs (AMD EPYC, Intel Xeon).", "a search for forms and paths with the learned potential PET-OMat-S 1.0, which only proposes structures (191 atoms): 650 s on 8 vCPUs (AMD EPYC).", "a stretch of the search for the lowest path, which is many r²SCAN relaxations and elastic bands, in our DFT code (191 atoms): 2,362 s on 16 vCPUs (Intel Xeon).", "single points in HSE06, in our DFT code (191 atoms): 54 s on one H100.", "a search for single sites' forms with the learned potential PET-OMat-S 1.0, which only proposes structures, 2 runs (191 to 192 atoms): 69 to 612 s each on 4 vCPUs (AMD EPYC).", "r²SCAN relaxations of one site, in our DFT code, 2 runs (191 to 192 atoms): 68 to 74 s each on 8 vCPUs (AMD EPYC)."]}